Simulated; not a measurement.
{"formula": "Ta3Cr8Ga", "space_group": "P3m1", "property": "electric field gradients and quadrupole couplings", "method": {"name": "r²SCAN", "program": "dft", "known_error": "In our tests on 74 crystals, 83 quadrupole couplings of various elements lay typically 10% from the measured ones, and within 25% four times in five, though small ones can be far off."}, "notes": ["The gradients are for atoms at rest. Vzz is the tensor's principal value of largest size. A coupling is the size of eQVzz/h, for the isotope's tabulated quadrupole moment Q (Stone, IAEA, INDC(NDS)-0833, 2021). A site's number counts its element's sites in the structure's order.", "Spin–orbit coupling is left out, which can move the gradients at and beside Ta. In our tests it moved some heavy elements' by next to nothing, and Bi's in Bi₂Se₃ by over half.", "The remaining notes are on the crystal's structure and ground state.", "r²SCAN puts the magnetic metals Cr, Fe and Co too low in energy beside many of their compounds, so one that has been made can seem unstable, most of all where that element is among its competing phases."], "caution": "Some of these results are doubtful; see the notes after them.", "structure": {"cell": {"a": 4.83, "c": 7.943}, "sites": [["Ta", "1a", 0, 0, 0], ["Ta", "1a", 0, 0, 0.3802], ["Ta", "1b", "1/3", "2/3", 0.5046], ["Cr", "1c", "2/3", "1/3", 0.4421], ["Cr", "1c", "2/3", "1/3", 0.942], ["Cr", "3d", 0.496, 0.504, 0.1899], ["Cr", "3d", 0.8358, 0.1642, 0.6928], ["Ga", "1b", "1/3", "2/3", 0.8768]], "relaxed_in": "r²SCAN", "starting_structure": "a calculated one, made by putting other elements into a structure from the Materials Project or the Crystallography Open Database and relaxing it with the learned potential PET-OMat"}, "values": {"sites": {"Ta1": {"Vzz_1e21_V_per_m2": -6.38, "asymmetry": 0.0, "isotope": "181Ta", "quadrupole_coupling_size_MHz": 489, "highest_NQR_line_MHz": 105}, "Ta2": {"Vzz_1e21_V_per_m2": 3.03, "asymmetry": 0.0, "isotope": "181Ta", "quadrupole_coupling_size_MHz": 232, "highest_NQR_line_MHz": 49.7}, "Ta3": {"Vzz_1e21_V_per_m2": 13.4, "asymmetry": 0.0, "isotope": "181Ta", "quadrupole_coupling_size_MHz": 1026, "highest_NQR_line_MHz": 220}, "Cr1": {"Vzz_1e21_V_per_m2": -4.15, "asymmetry": 0.0, "isotope": "53Cr", "quadrupole_coupling_size_MHz": 15.1, "highest_NQR_line_MHz": 7.53}, "Cr2": {"Vzz_1e21_V_per_m2": -5.9, "asymmetry": 0.0, "isotope": "53Cr", "quadrupole_coupling_size_MHz": 21.4, "highest_NQR_line_MHz": 10.7}, "Cr3": {"Vzz_1e21_V_per_m2": -2.35, "asymmetry": 0.85, "isotope": "53Cr", "quadrupole_coupling_size_MHz": 8.51, "highest_NQR_line_MHz": 4.74}, "Cr4": {"Vzz_1e21_V_per_m2": 3.74, "asymmetry": 0.48, "isotope": "53Cr", "quadrupole_coupling_size_MHz": 13.6, "highest_NQR_line_MHz": 7.03}, "Ga": {"Vzz_1e21_V_per_m2": 0.01}}}, "ground_state": {"method": "r²SCAN", "program": "dft", "energy_above_hull_meV_per_atom": 193, "magnetic_order": "none"}, "notes_on_the_results": {"notes": ["By Löwdin's projections, Ga's p orbital along the axis of Vzz holds 0.87 electrons, and the two across it 0.87 each on average. These counts move charge from anions to cations, so they compare only between sites with like neighbours, and to about 0.03 electron. In our tests an imbalance of under 0.2 electron followed the gradient poorly.", "At Ta1, Ta2, Ta3, Cr1, Cr2, Cr3 and Cr4, a coarser mesh of k-points may change the gradient by up to a quarter, or by 0.04 × 10²¹ V/m² where it is small.", "At Ga the asymmetry comes out as 0.00, with Vzz along c (towards a neighbouring Ta), and 69Ga's coupling and highest NQR line as 0.048 and 0.024 MHz. Only Vzz is given as a value, and it shows only that the gradient is near zero, since in a metal so small a one may be mostly the k-mesh's noise.", "Where the asymmetry is near 1, Vzz's sign and axis say little."]}, "run_times": {"this_property": ["r²SCAN single point with electric field gradients (12 atoms, 1,352 k-points): 24 s on 16 vCPUs (AMD EPYC).", "r²SCAN single point with electric field gradients (12 atoms, 700 k-points): 49 s on 4 vCPUs (AMD EPYC).", "r²SCAN single point (12 atoms, 700 k-points): 62 s on 4 vCPUs (AMD EPYC).", "Together these used 14 vCPU-minutes."]}}